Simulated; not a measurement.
{"formula": "C16H13Br2NO", "space_group": "P2_1/m", "property": "refractive index and optical absorption", "method": {"name": "r²SCAN+rVV10 by independent particles, moved to HSE06's gap, without excitons, local fields, phonons or spin–orbit coupling", "program": "dft", "known_error": "In our tests on three crystals of molecules or rare-gas atoms the refractive index was 6 to 9% too high, partly because their relaxed cells are denser than the measured ones."}, "notes": ["Local fields, which are strong in a molecule or a molecular ion, would lower the index most along its bonds, and can halve the birefringence, though they hardly changed a carbonate's.", "The onsets rest on HSE06's gap, which is too narrow in such crystals, and leave out excitons, which lower a real edge and so take back much of that error, or reverse it. In our two tests, that gap lay 0.3 and 0.4 eV above the measured edge of absorption.", "The remaining notes are on the crystal's structure and ground state.", "In a crystal of molecules, the gap in r²SCAN+rVV10 was typically 35 to 45% narrower than by G₀W₀ in our tests."], "structure": {"cell": {"a": 8.54, "b": 6.772, "c": 12.288, "beta": 107.66}, "sites": [["C", "2e", 0.0155, 0.25, 0.3857], ["C", "2e", 0.1022, 0.25, 0.574], ["C", "2e", 0.1055, 0.25, 0.6878], ["C", "2e", 0.2027, 0.25, 0.4155], ["C", "2e", 0.247, 0.25, 0.5436], ["C", "2e", 0.2586, 0.25, 0.7709], ["C", "2e", 0.398, 0.25, 0.6259], ["C", "2e", 0.4029, 0.25, 0.7403], ["C", "2e", 0.6185, 0.25, 0.1477], ["C", "2e", 0.6719, 0.25, 0.0523], ["C", "2e", 0.7276, 0.25, 0.2589], ["C", "2e", 0.8396, 0.25, 0.0669], ["C", "2e", 0.8993, 0.25, 0.2721], ["C", "2e", 0.9522, 0.25, 0.1744], ["C", "4f", 0.2707, 0.0621, 0.3759], ["H", "2e", 0.0817, 0.25, 0.183], ["H", "2e", 0.2648, 0.25, 0.8605], ["H", "2e", 0.5108, 0.25, 0.6029], ["H", "2e", 0.5218, 0.25, 0.8048], ["H", "2e", 0.5832, 0.25, 0.9684], ["H", "2e", 0.7707, 0.25, 0.4181], ["H", "2e", 0.9929, 0.25, 0.7112], ["H", "4f", 0.2281, 0.0423, 0.2836], ["H", "4f", 0.2357, 0.5676, 0.4159], ["H", "4f", 0.4045, 0.0724, 0.4017], ["O", "2e", 0.6702, 0.25, 0.3477], ["N", "2e", 0.9646, 0.25, 0.4762], ["Br", "2e", 0.3891, 0.25, 0.1242], ["Br", "2e", 0.9132, 0.25, 0.9356]], "relaxed_in": "r²SCAN+rVV10", "starting_structure": "a measured one from the Crystallography Open Database"}, "values": {"refractive_index_at_long_wavelengths": 1.91, "electronic_permittivity": 3.63, "refractive_index_at_589_nm": 2.01, "refractive_index_at_589_nm_by_polarisation": {"along b": 1.59, "at 16° from a": 2.05, "at 34° from c": 2.34}, "birefringence_at_long_wavelengths": 0.567, "birefringence_at_589_nm": 0.745, "abbe_number": 8.5, "onset_of_direct_absorption_at_1_per_μm_eV": 3.02, "onset_above_band_gap_eV": 0.08, "onset_of_direct_absorption_at_10_per_μm_eV": 3.17, "direct_absorption_at_589_nm_per_μm": 0, "efficiency_of_an_ideal_solar_cell_0.5_μm_thick_by_direct_absorption_percent": 4.3}, "ground_state": {"method": "r²SCAN+rVV10", "program": "dft", "energy_above_hull_meV_per_atom": 232, "magnetic_order": "none"}, "notes_on_the_results": {"notes": ["Every transition is moved up by 0.67 eV, which makes the least direct gap 2.93 eV, as in HSE06. That is also its band gap.", "The transition across r²SCAN+rVV10's least direct gap, at Γ, is forbidden or nearly so: its Kane energy 2|p|²/m is under 0.01 eV. The first transition at that point whose mean Kane energy is 1 eV or more lies 0.26 eV higher.", "Some polarisation reaches 1 per μm at 2.99 eV, and at 3.20 eV all of them do, a spread of 0.21 eV. The first polarisation lies at 45° from c and the last along b, 90° apart.", "Up to 10 eV, the mean ε₂, smoothed by 0.1 eV, has 6 peaks, of which the lowest in energy and the most prominent are 4.1 at 3.3 eV, 4.2 at 3.8 eV, 2.8 at 5.5 eV and 4.5 at 6.1 eV.", "Sunlight (AM1.5G) offers 2.2 mA/cm² above the band gap of 2.93 eV, of which a film 500 nm thick on a mirror, with no reflection at its front, absorbs 1.8. With only the radiative loss of a perfect absorber with that gap, a film's efficiency would be 4.3%."]}, "run_times": {"this_property": ["HSE06 single point with band energies (66 atoms, 18 k-points, bands at 6 k-points): 33 s on 32 vCPUs (AMD EPYC).", "r²SCAN+rVV10 single point with independent-particle optics (66 atoms, 24 k-points, 264 bands, k·p interpolation between the k-points): 39 s on 16 vCPUs (AMD EPYC).", "r²SCAN+rVV10 single point with independent-particle optics (66 atoms, 24 k-points, 1 k-point for the optics, 86 empty bands): 28 s on 16 vCPUs (AMD EPYC).", "Together these used 35 vCPU-minutes."]}}